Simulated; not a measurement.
{"formula": "PdAu8Zn2", "space_group": "C2/m", "property": "electric field gradients and quadrupole couplings", "method": {"name": "r²SCAN", "program": "our DFT code", "known_error": "These runs use's own PAW data, which differ from the ground state's."}, "notes": ["The gradients are for atoms at rest. Vzz is the tensor's principal value of largest size. A coupling is the size of eQVzz/h, for the isotope's tabulated quadrupole moment Q (Stone, IAEA, INDC(NDS)-0833, 2021). A site's number counts its element's sites in the structure's order.", "Spin–orbit coupling is left out, which can move the gradients at and beside Au. In our tests it moved some heavy elements' by next to nothing, and Bi's in Bi₂Se₃ by over half."], "caution": "Some of these results are doubtful; see the notes after them.", "values": {"sites": {"Pd": {"Vzz_1e21_V_per_m2": 0.84, "asymmetry": 0.72, "isotope": "105Pd", "quadrupole_coupling_size_MHz": 13.4, "highest_NQR_line_MHz": 3.7}, "Au1": {"Vzz_1e21_V_per_m2": 8.93, "asymmetry": 0.68, "Vzz_axis": "at 56° to its shortest bond (to Zn)", "isotope": "197Au", "quadrupole_coupling_size_MHz": 118, "highest_NQR_line_MHz": 63.5}, "Au2": {"Vzz_1e21_V_per_m2": -4.55, "asymmetry": 0.2, "Vzz_axis": "at 68° to its shortest bond (to Zn)", "isotope": "197Au", "quadrupole_coupling_size_MHz": 60.2, "highest_NQR_line_MHz": 30.3}, "Au3": {"Vzz_1e21_V_per_m2": 7.2, "asymmetry": 0.39, "Vzz_axis": "at 53° to its shortest bond (to Zn)", "isotope": "197Au", "quadrupole_coupling_size_MHz": 95.3, "highest_NQR_line_MHz": 48.8}, "Au4": {"Vzz_1e21_V_per_m2": 3.22, "asymmetry": 0.93, "Vzz_axis": "along a (along its bonds to Au and Zn)", "isotope": "197Au", "quadrupole_coupling_size_MHz": 42.6, "highest_NQR_line_MHz": 24.2}, "Zn": {"Vzz_1e21_V_per_m2": 1.69, "asymmetry": 0.91, "isotope": "67Zn", "quadrupole_coupling_size_MHz": 4.99, "highest_NQR_line_MHz": 1.34}}}, "structure": {"cell": {"a": 14.418, "b": 4.071, "c": 6.545, "beta": 107.85}, "sites": [["Pd", "2a", 0, 0, 0], ["Au", "4i", 0.1012, 0, 0.4613], ["Au", "4i", 0.1794, 0, 0.9176], ["Au", "4i", 0.3545, 0, 0.7935], ["Au", "4i", 0.4563, 0, 0.27], ["Zn", "4i", 0.2768, 0, 0.3479]], "relaxed_in": "r²SCAN", "starting_structure": "a calculated one from the Alexandria database"}, "ground_state": {"method": "r²SCAN", "program": "our DFT code", "energy_above_hull_meV_per_atom": 36, "magnetic_order": "none"}, "notes_on_the_results": {"notes": ["By Löwdin's projections in our DFT code, Au1's d orbitals hold 9.77 electrons, and dxy + dx²−y² − (dxz + dyz)/2 − dz² is −0.01, with z along the axis of Vzz; Au2's d orbitals hold 9.77 electrons, and dxy + dx²−y² − (dxz + dyz)/2 − dz² is 0.00, with z along the axis of Vzz; Au3's d orbitals hold 9.77 electrons, and dxy + dx²−y² − (dxz + dyz)/2 − dz² is −0.01, with z along the axis of Vzz. These counts move charge from anions to cations, so they compare only between sites with like neighbours, and to about 0.03 electron. A positive imbalance makes Vzz more positive, but uneven p orbitals, which aren't counted, often outweigh it.", "The gradient at Pd is what is left of large parts that cancel. In our repeats of gradients over 0.3 × 10²¹ V/m² that passed our other checks, our DFT code's and VASP's sizes differed by over a quarter at 3 of 36 sites of Pd.", "The gradient at Au1, Au2, Au3 and Au4 is less sure than the known error says. Those of linear gold(I) were 11 to 38% too small, and those of square-planar gold(III) up to 1.9 mm/s off, most of all where the measured one is near zero.", "At Pd and Zn, a coarser mesh of k-points may change the gradient by up to a quarter, or by 0.04 × 10²¹ V/m² where it is small.", "Where the asymmetry is near 1, Vzz's sign and axis say little."]}, "run_times": {"this_property": ["Our DFT code, r²SCAN single point with electric field gradients (11 atoms, 1,152 k-points): 59 s on 16 vCPUs (Intel Xeon).", "Our DFT code, r²SCAN single point with electric field gradients on a coarser k-mesh as a check (11 atoms, 540 k-points): 49 s on 4 vCPUs (Intel Xeon).", "Our DFT code, r²SCAN single point (11 atoms, 540 k-points): 19 s on 16 vCPUs (AMD EPYC).", "Together these used 24 vCPU-minutes."]}}